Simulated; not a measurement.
{"formula": "Cs2HfMo3O12", "space_group": "C2/c", "property": "elastic stiffness", "method": {"name": "r²SCAN, from the stresses under strains of about 1% with the atoms relaxed, at 0 K", "program": "dft", "known_error": "In our tests of r²SCAN on semiconductors and insulators without moments, the bulk modulus was typically 6% from the measured one (167 crystals), and the shear modulus 4%, mostly too high (57)."}, "notes": ["The constants are the independent ones, in Voigt's notation, with x along a and y in the plane of a and b.", "The first three moduli are a polycrystal's, as Hill's means of Reuss's and Voigt's bounds, and they give the sound speeds and the Debye temperature. The hydrostatic bulk modulus is a single crystal's, in the limit of zero pressure. The minimum conductivity is Cahill's estimate of what vibrations alone would carry in the same solid fully disordered, at high temperature, and isn't the crystal's.", "An elastically stable crystal can still have unstable vibrations.", "The values leave out spin–orbit coupling.", "The remaining notes are on the crystal's structure and ground state.", "In a wide-gap oxide of Ti, V, Nb, Ta, Mo or W, the gap in r²SCAN is typically 0 to 15% below the measured edge of absorption, by our tests."], "structure": {"cell": {"a": 19.428, "b": 6.987, "c": 10.799, "beta": 105.46}, "sites": [["Cs", "8f", 0.1665, 0.4666, 0.065], ["Hf", "4a", 0, 0, 0], ["Mo", "4e", 0, 0.613, 0.25], ["Mo", "8f", 0.1306, 0.096, 0.3201], ["O", "8f", 0.0104, 0.2407, 0.8928], ["O", "8f", 0.0741, 0.4689, 0.2693], ["O", "8f", 0.0766, 0.1392, 0.4319], ["O", "8f", 0.0806, 0.0986, 0.1515], ["O", "8f", 0.1657, 0.1306, 0.8532], ["O", "8f", 0.2032, 0.2474, 0.3469]], "relaxed_in": "r²SCAN", "starting_structure": "a calculated one from the Open Quantum Materials Database"}, "values": {"bulk_modulus_GPa": 24.6, "shear_modulus_GPa": 12.9, "young_modulus_GPa": 32.9, "poisson_ratio": 0.28, "elastically_stable": true, "elastic_constants_GPa": {"C11": 36.6, "C12": 8.7, "C13": 24.3, "C22": 31.5, "C23": 22.1, "C33": 76.6, "C44": 23.0, "C55": 12.1, "C66": 7.1, "C15": 0.3, "C25": -3.2, "C35": -6.0, "C46": -2.7}, "density_g_per_cm3": 4.34, "hydrostatic_bulk_modulus_GPa": 20.9, "bulk_modulus_bounds_GPa": [20.9, 28.3], "shear_modulus_bounds_GPa": [11.3, 14.4], "universal_anisotropy_index": 1.7, "bulk_over_shear_modulus": 1.91, "young_moduli_along_x_y_z_GPa": [28.3, 24.8, 49.8], "linear_compressibilities_along_x_y_z_per_TPa": [21.6, 27.2, -1.17], "longitudinal_sound_speed_km_per_s": 3.1, "transverse_sound_speed_km_per_s": 1.72, "mean_sound_speed_km_per_s": 1.92, "debye_temperature_K": 212, "minimum_lattice_thermal_conductivity_W_per_m_K": 0.5}, "ground_state": {"method": "r²SCAN", "program": "dft", "energy_above_hull_meV_per_atom": 0, "magnetic_order": "none"}, "run_times": {"this_property": ["r²SCAN relaxation in a fixed cell for the elastic constants, 9 runs (36 atoms, 36 k-points): from 20 s (3 steps) to 61 s (6 steps) on 16 vCPUs (AMD EPYC), summing to 6.0 min."]}}